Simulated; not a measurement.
{"formula": "Rb2Tl4O7", "space_group": "P-31m", "property": "electric field gradients and quadrupole couplings", "method": {"name": "r²SCAN", "program": "dft", "known_error": "In our tests on 74 crystals, 83 quadrupole couplings of various elements lay typically 10% from the measured ones, and within 25% four times in five, though small ones can be far off."}, "notes": ["The gradients are for atoms at rest. Vzz is the tensor's principal value of largest size. A coupling is the size of eQVzz/h, for the isotope's tabulated quadrupole moment Q (Stone, IAEA, INDC(NDS)-0833, 2021). A site's number counts its element's sites in the structure's order.", "Spin–orbit coupling is left out, which can move the gradients at and beside Tl. In our tests it moved some heavy elements' by next to nothing, and Bi's in Bi₂Se₃ by over half.", "We haven't compared a gradient at Tl1 and Tl2 with measurement, so the known error doesn't cover it."], "caution": "The crystal's structure or ground state is in some doubt; see the notes after the results.", "structure": {"cell": {"a": 5.871, "c": 7.504}, "sites": [["Rb", "2c", "1/3", "2/3", 0], ["Tl", "2d", "1/3", "2/3", 0.5], ["Tl", "2e", 0, 0, 0.2813], ["O", "1a", 0, 0, 0], ["O", "6k", 0.3638, 0, 0.3267]], "relaxed_in": "r²SCAN", "starting_structure": "a calculated one, made by putting other elements into a structure from the Materials Project or the Crystallography Open Database and relaxing it with the learned potential PET-OMat"}, "values": {"sites": {"Rb": {"Vzz_1e21_V_per_m2": -6.73, "asymmetry": 0.0, "Vzz_axis": "along c", "isotope": "87Rb", "quadrupole_coupling_size_MHz": 21.7, "highest_NQR_line_MHz": 10.9}, "Tl1": {"Vzz_1e21_V_per_m2": 1.74, "asymmetry": 0.0}, "Tl2": {"Vzz_1e21_V_per_m2": 5.87, "asymmetry": 0.0}, "O1": {"Vzz_1e21_V_per_m2": 13.3, "asymmetry": 0.0, "isotope": "17O", "quadrupole_coupling_size_MHz": 8.23, "highest_NQR_line_MHz": 2.47}, "O2": {"Vzz_1e21_V_per_m2": 7.28, "asymmetry": 0.77, "isotope": "17O", "quadrupole_coupling_size_MHz": 4.51, "highest_NQR_line_MHz": 1.24}}}, "ground_state": {"method": "r²SCAN", "program": "dft", "energy_above_hull_meV_per_atom": 20, "magnetic_order": "none"}, "notes_on_the_results": {"notes": ["The remaining notes are on the crystal's structure and ground state.", "In r²SCAN, a gap as narrow as this crystal's is often half the real one, or less."]}, "run_times": {"this_property": ["r²SCAN single point with electric field gradients (13 atoms, 245 k-points): 20 s on 4 vCPUs (Intel Xeon)."]}}